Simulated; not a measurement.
{"formula": "Zn2SnO4", "space_group": "Cmmm", "property": "self-trapping of a carrier as a small polaron", "of": {"carrier": "electron"}, "method": {"name": "r²SCAN supercell at one k-point, searched from several distortions in PBEsol, with the carrier's self-interaction avoided by taking its energy from an orbital of the distorted, neutral cell and its forces from a run with a twentieth of it", "program": "VASP 6.6.1, with our DFT code for the permittivities", "known_error": "In 34 cases in oxides and halides, of which only three were free holes, it agreed with measurement on whether a carrier traps itself."}, "notes": ["A starting distortion around a single atom was calculated for Sn and Zn, and for no other element.", "The values leave out spin–orbit coupling.", "The remaining notes are on the crystal's structure and ground state.", "The gap of an oxide of Zn, Cd, In or tetravalent Sn in r²SCAN is often half the real one."], "caution": "The crystal's structure or ground state is in some doubt; see the notes after the results.", "values": {"trapping_energy_eV": 0.0}, "structure": {"cell": {"a": 5.701, "b": 8.912, "c": 3.222}, "sites": [["Zn", "4i", 0, 0.163, 0], ["Sn", "2c", 0.5, 0, 0.5], ["O", "4g", 0.2533, 0, 0], ["O", "4j", 0, 0.2759, 0.5]], "relaxed_in": "r²SCAN", "starting_structure": "a guess, made by putting other elements into another crystal's structure, and relaxing or resizing it with learned potentials"}, "ground_state": {"method": "r²SCAN", "program": "our DFT code", "energy_above_hull_meV_per_atom": 51, "magnetic_order": "none"}, "notes_on_the_results": {"notes": ["The supercell has 63 atoms, and its images lie 9.5 Å apart. In that cell, at one mean-value k-point, away from Γ, VASP relaxed three starting distortions with PBEsol, in which none bound the electron, and then the likeliest of them with r²SCAN. In r²SCAN, at that k-point, the undistorted cell's lowest empty orbital is 52% on O, 25% on Sn and 23% on Zn, counting only what lies within spheres about the atoms, which would miss much of it if it is s-like.", "No self-trapped electron was found. From the likeliest starting structure it spread too far to count as localised in both functionals, even when the forces that it exerts on the atoms were artificially increased. So the trapping energy is given as 0. A large polaron, wider than the cell, isn't ruled out.", "The remaining notes are on the crystal's structure and ground state.", "Another structure of this formula, one from the Materials Project in space group Imma, lies 32 meV per atom below the crystal."]}, "run_times": {"this_property": ["Our DFT code, r²SCAN single point (7 atoms, 120 k-points): 4 s on 4 vCPUs (AMD EPYC).", "Our DFT code, r²SCAN DFPT Γ-point phonons, permittivity and Born charges with their ground state (7 atoms, 288 k-points, further k-points of its own for the field's response): 37 s on 16 vCPUs (AMD EPYC).", "pydefect, finite-size charge corrections: 2 s on 4 vCPUs (AMD EPYC)."]}}